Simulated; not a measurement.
{"formula": "Y2Rh5ZnB2", "space_group": "P4/mbm", "property": "Bader charges", "method": {"name": "r²SCAN, with Bader's analysis of the density", "program": "our DFT code", "known_error": "In our tests on over 100 crystals, our DFT code's and VASP's mean charges of an element differed by 0.01 e in the median, and by about 0.3 e at most, in perchlorates, where our DFT code's match a calculation with all the electrons."}, "notes": ["Sites are numbered by element in the order of the structure's list, and are given only where an element's atoms differ by 0.05 e or more.", "A Bader charge is not an oxidation state: in a salt it's usually smaller, and in an alloy it also counts how the atoms share the space.", "Our own script averages the atoms' charges, and gives any maximum of the density on a bond between two like atoms of a non-metal or metalloid to those atoms.", "Electrons between the atoms, as in an electride, count as an atom's unless the density has a maximum there."], "values": {"mean_charges_e": {"Y": 1.69, "Rh": -0.65, "Zn": 0.23, "B": -0.18}, "charges_of_unlike_sites_e": {"Rh1": -0.54, "Rh2": -0.68}, "mean_basin_volumes_Å3": {"Y": 12.9, "Rh": 17.3, "Zn": 12.9, "B": 7.9}}, "structure": {"cell": {"a": 9.467, "c": 3.151}, "sites": [["Y", "4g", 0.1762, 0.6762, 0], ["Rh", "2c", 0, 0.5, 0.5], ["Rh", "8j", 0.0693, 0.2203, 0.5], ["Zn", "2a", 0, 0, 0], ["B", "4g", 0.3765, 0.8765, 0]], "relaxed_in": "r²SCAN", "starting_structure": "a calculated one from the Alexandria database"}, "ground_state": {"method": "r²SCAN", "program": "our DFT code", "energy_above_hull_meV_per_atom": 0, "magnetic_order": "none"}, "run_times": {"this_property": ["Our DFT code, r²SCAN single point with Bader charges (20 atoms, 324 k-points): 21 s on 16 vCPUs (AMD EPYC)."]}}